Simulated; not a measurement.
{"formula": "Ag2ZnSiSe4", "space_group": "I-4", "property": "core-level binding energy in X-ray photoemission", "of": {"line": "Se 3d5/2"}, "method": {"name": "HSE06 without the valence electrons' spin–orbit coupling, with a core electron taken out of one atom in a supercell of 64 atoms, and the valence electrons relaxed (ΔSCF)", "program": "dft", "known_error": "In our tests without moments, this calculation in HSE06 put 15 measured lines of elements past Ti too low by 0.4 to 2.8 eV, so only differences between one element's crystals should be set against measurements."}, "notes": ["The hole leaves the supercell charged. The DFT code adds 0.25 eV for its periodic images, with the electrons' permittivity of 6.8 to 7.2 that it gives in r²SCAN.", "Counted from the valence band's top, an energy tells as much of that top as of the atom's charge, and a spectrum that is counted from the Fermi level would lie higher.", "The energies are the calculation's own, with no measured line to set their scale. In the supercell, the DFT code's search for a lower state of the electrons was off. Satellites, vibrations and surfaces are left out.", "The remaining notes are on the crystal's structure and ground state.", "r²SCAN puts Cu's and Ag's filled d levels too high, so such a compound's gap is typically 0.6 to 1.1 eV too narrow, and can close."], "structure": {"cell": {"a": 5.981, "c": 10.79}, "sites": [["Ag", "2a", 0, 0, 0], ["Ag", "2c", 0, 0.5, 0.25], ["Zn", "2b", 0, 0, 0.5], ["Si", "2d", 0, 0.5, 0.75], ["Se", "8g", 0.2096, 0.2645, 0.6295]], "relaxed_in": "r²SCAN", "starting_structure": "a calculated one, made by putting other elements into a structure from the Materials Project or the Crystallography Open Database and relaxing it with the learned potential PET-OMat"}, "values": {"binding_energy_from_the_valence_band_top_eV": 52.86, "counted_from": "the valence band's top"}, "ground_state": {"method": "r²SCAN", "program": "dft", "energy_above_hull_meV_per_atom": 6, "magnetic_order": "none"}, "notes_on_the_results": {"notes": ["The same calculation in plain r²SCAN gives 54.22 eV. Part of that difference is the core's own, and alike in all of the element's crystals."]}, "run_times": {"this_property": ["HSE06 single point (8 atoms, 72 k-points): 19 s on 16 vCPUs (AMD EPYC).", "r²SCAN DFPT permittivity and Born charges with their ground state (8 atoms, 5×5×5 k-mesh, further k-points of its own for the field's response): 24 s on 16 vCPUs (AMD EPYC).", "pydefect, image-charge correction: 2 s on 4 vCPUs (Intel Xeon).", "HSE06 ΔSCF core-level binding energy from a ground state and a spin-polarised core-hole run (64 atoms, 9 k-points): 2.6 h on 32 vCPUs (Intel Xeon).", "r²SCAN single point (8 atoms, 72 k-points): 5 s on 4 vCPUs (AMD EPYC).", "r²SCAN ΔSCF core-level binding energy from a ground state and a spin-polarised core-hole run (64 atoms, 9 k-points): 3.0 min on 16 vCPUs (AMD EPYC).", "Together these used 83 vCPU-hours."]}}